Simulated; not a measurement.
{"film": "amorphous In–Ga oxide (In:Ga = 1:2)", "defect": "an oxygen vacancy", "method": "Plane-wave PAW DFT in VASP 6.6.1, with the potentials In_d, Ga_d_GW, Zn, O and H, at 450 eV, in a periodic amorphous cell of about 72 metal atoms, made self-consistent at the one k-point (¼, ¼, ¼). Each run begins with a rough one in PBEsol, which in a charged cell gives a BRMIX warning, as it starts from neutral atoms. Every run is a single point at a structure that r²SCAN relaxed in our DFT code, in a cell that a learned potential had quenched. A defect's structure is a minimum from a search about one site. It needn't be the lowest there, nor its charge the stable one. The cell has one defect for about 100 O, and a uniform background cancels any charge. Its O are matched to the perfect film's by the least movement, which also names any vacant site, and a distance from the defect is from the nearest of that site and its H. r²SCAN and LAK are meta-GGAs, and HSE06 is a screened hybrid. A quadrupole coupling, as NMR sees it, is C_Q = eQV_zz/h, where V_zz is the largest principal value in size of the electric field gradient at the nucleus, with the atoms at rest and no spin. η is that tensor's asymmetry, from 0 to 1, and near 1 the sign of C_Q means little. Q is 2.85783 for ²H, −25.58 for ¹⁷O, 772 for ¹¹⁵In, 107 for ⁷¹Ga and 122 for ⁶⁷Zn, in mb (Pyykkö, Mol. Phys. 116, 1328, 2018), the last good to 8%. The cores are frozen, so their polarisation is left out. The atoms described are any H, any hydroxyl's O, the nearest metal to any H on metal and, where electrons are trapped, the nearby metal or pair of metals whose spheres gain most s electrons in r²SCAN. Beside an H, those must also match the metals that hold the electrons in our DFT code. If that leaves no O or no metal, the most changed one is added, which is that within 4 Å whose 1s level the defect moves most, up or down. In, Ga and Zn count as bonded to O within 2.65, 2.35 and 2.5 Å, and to H within 2.45, 2.2 and 2.25, and H to O within 1.3.", "film's_making": "The film is modelled by 8 cubic, periodic and stoichiometric cells of 180 atoms, with no surface and no hydrogen of their own. A learned potential cooled each from a melt, at 10 K/ps from 1,900 to 700 K, at no pressure. r²SCAN relaxed the cells to zero pressure, though a cube keeps a shear stress of about 1 GPa, and aged them: it put a vacancy (neutral, and +2) or a proton at each O, or a hydride beside each metal atom, relaxed, undid that and relaxed again, and kept any form that was over 0.04 eV lower with no O–O or metal–metal bond. A wider search can still find lower ones. A sputtered or ALD film isn't made so, and its structure may differ.", "known_errors": "Against PySCF's r²SCAN with all electrons in 11 small molecules, the gradients at In, Ga and Zn were on average 10 to 12% too small with the usual potentials, and 2 to 4% with semicore ones, which free the next s and p shells. With either they were about 4% too small at O, and 3% too large at H. In four cells of amorphous InGaZnO₄, semicore potentials raised In's by 10%, Ga's by 9% and Zn's by 4%. No value here is corrected for that. In five defects' cells with the usual potentials, a cutoff of 600 eV or four k-points moved an element's in r²SCAN by under 1% on average. No larger cell was tried, and no second code has repeated a film.", "lab_check": "Against seven measured couplings of Zn, Ga and O in crystalline oxides and hydroxides, r²SCAN's median miss was 20%, which misses our bar of 15%, LAK's 20% and HSE06's 18%. r²SCAN's were 20 to 26% too small at three Ga, 43% at the one Zn, and up to 17% too large at three O. With semicore potentials, which we tried afterwards, its median miss was 18%. We found none at In or H, or in a film.", "series": "Quadrupole couplings: oxygen vacancies in amorphous In–Ga oxide (In:Ga = 1:2)", "cell": {"name": "cell 7, site 124", "atoms_with_no_defect": "In24 Ga48 O108", "side_Å": 13.11, "film's_density_g/cm³": 5.82}, "charge": "0", "metals_about_the_vacant_site_in_the_perfect_film": "In2Ga2", "atoms_within_4_Å_of_the_defect_or_described_below,_by_their_numbers_in_this_cell,_xyz_in_Å": "the vacant site: 0.00 0.00 0.00; O 102: -0.54 -0.19 -1.26; In 14: 0.36 -0.35 1.72; Ga 36: 1.31 1.01 -1.25; Ga 58: 0.30 -1.85 -0.96; In 11: -2.49 0.39 -0.54; O 128: 0.69 2.59 -0.34; O 121: -1.94 1.76 1.02; O 152: 1.83 -0.74 -2.02; O 91: 2.90 0.86 -0.24; O 82: 1.70 -2.59 0.00; O 110: -1.26 -2.86 -0.18; Ga 34: -0.70 3.13 0.73; O 112: -2.07 1.86 -1.96; In 19: -0.85 0.65 -3.28; O 171: -1.17 -0.69 3.22; O 104: 0.92 1.70 -2.93; O 88: 1.00 0.84 3.36; O 149: -3.45 -0.79 0.86; In 7: 3.50 -1.22 -0.72; Ga 59: -2.94 -2.52 0.58; O 111: 0.43 -3.22 -2.25", "nuclei": [{"nucleus": "¹⁷O of atom 102", "is": "the most changed O within 4 Å", "neighbours_(and_how_many_O_each_metal_has)": "Ga at 1.88 Å (5 O), In at 2.16 Å (5 O), In at 2.20 Å (5 O), Ga at 2.20 Å (5 O)", "from_the_defect_Å": 1.39, "in_the_perfect_film": "Ga at 1.91 Å (6 O), In at 2.09 Å (5 O), In at 2.23 Å (6 O)", "moved_from_there_Å": 1.37, "in_the_perfect_film_in_r²SCAN": {"C_Q_MHz": -2.65, "η": 0.71}, "C_Q_MHz": {"r²SCAN": -1.71, "LAK": 1.6, "HSE06": -1.84}, "η": {"r²SCAN": 0.94, "LAK": 0.96, "HSE06": 0.95}}, {"nucleus": "¹¹⁵In of atom 14", "is": "a metal with a share of the trapped electrons", "neighbours": "O at 2.13 and 2.17 Å; nearest metal Ga at 2.98 Å", "from_the_defect_Å": 1.79, "in_the_perfect_film": "O at 2.07, 2.10, 2.14, 2.16 and 2.40 Å; nearest metal Ga at 2.95 Å", "moved_from_there_Å": 0.55, "s_electrons_gained_in_r²SCAN": 0.36, "in_the_perfect_film_in_r²SCAN": {"C_Q_MHz": -318, "η": 0.47}, "C_Q_MHz": {"r²SCAN": -479, "LAK": -488, "HSE06": -497}, "η": {"r²SCAN": 0.79, "LAK": 0.76, "HSE06": 0.78}}], "other_atoms_within_4_Å": {"columns": "the atom (and its neighbours), its distance from the defect in Å, C_Q in MHz in the perfect film in r²SCAN, the same here in r²SCAN, LAK and HSE06, and η here in r²SCAN", "rows": ["Ga 36 (5 O) 2.08 11.3 30.3 30.4 31.0 0.38", "Ga 58 (5 O, was 6 O) 2.10 19.3 -20.2 -20.5 -20.9 0.70", "In 11 (5 O, was 6 O) 2.58 250 328 324 345 0.54", "O 128 (Ga3) 2.71 6.14 6.51 6.15 6.69 0.24", "O 121 (In2Ga) 2.81 4.66 4.41 4.13 4.60 0.19", "O 152 (InGa3) 2.82 -3.37 -3.63 -3.53 -3.69 0.58", "O 91 (InGa2) 3.04 5.00 5.32 4.99 5.57 0.81", "O 82 (In3Ga) 3.10 3.97 -3.06 -2.92 -3.18 0.84", "O 110 (Ga3) 3.13 4.40 5.12 4.82 5.32 0.42", "Ga 34 (4 O) 3.29 -14.7 13.2 13.2 13.6 0.62", "O 112 (In2Ga) 3.40 5.60 5.74 5.34 5.96 0.58", "In 19 (5 O) 3.45 -56 230 226 242 0.68", "O 171 (InGa2) 3.49 5.66 4.62 4.30 4.79 0.45", "O 104 (In2Ga) 3.51 5.54 5.29 4.99 5.50 0.22", "O 88 (InGa2) 3.60 5.94 5.04 4.66 5.22 0.50", "O 149 (InGa2) 3.64 7.08 6.85 6.49 7.02 0.22", "In 7 (6 O) 3.78 287 -260 -257 -272 0.69", "Ga 59 (4 O) 3.92 17.5 14.5 14.4 14.9 0.92", "O 111 (In2Ga2) 3.95 1.43 -1.65 -1.59 -1.70 0.32"]}, "run_times": ["r²SCAN ground state, with core levels and field gradients, in VASP, 2 runs (179 to 180 atoms): 566 to 721 s each on 16 vCPUs (AMD EPYC, Intel Xeon).", "LAK ground state, with core levels and field gradients, in VASP (179 atoms): 756 s on 16 vCPUs (Intel Xeon).", "HSE06 ground state, with core levels and field gradients, in VASP (179 atoms): 3,880 s on 16 vCPUs (AMD EPYC)."]}